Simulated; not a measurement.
{"formula": "Rb3NaNp2Te6", "space_group": "C2/m", "property": "electric field gradients and quadrupole couplings", "method": {"name": "r²SCAN+rVV10", "program": "dft", "known_error": "In our tests on 74 crystals, none a known magnet or with a U, 83 quadrupole couplings lay typically 10% from the measured ones, but small ones can be far off, and in four salts with nearly degenerate d orbitals Fe's Mössbauer splittings were mostly 1.6 to 3 times too large."}, "notes": ["The gradients are for atoms at rest. Vzz is the tensor's principal value of largest size. A coupling is the size of eQVzz/h, for the isotope's tabulated quadrupole moment Q (Stone, IAEA, INDC(NDS)-0833, 2021). A site's number counts its element's sites in the structure's order.", "Spin–orbit coupling is left out, which can move the gradients at and beside Np and Te. In our tests it moved some heavy elements' by next to nothing, and Bi's in Bi₂Se₃ by over half.", "The remaining notes are on the crystal's structure and ground state.", "A partly filled 5f shell has several states in r²SCAN, and a calculation can end in one that is up to 0.1 eV per atom above the lowest, with another gap and another ranking of the magnetic orders.", "The ground state's moments on neptunium are the spins alone, without the orbital moments that spin–orbit coupling brings. The real moments on neptunium, and their order, may be quite different, or they may vanish.", "With moments on an open 5f shell, the gap in r²SCAN+rVV10 was typically one to two thirds of HSE06's in our tests, both without spin–orbit coupling, which may narrow them.", "With spin–orbit coupling a gap in r²SCAN+rVV10 is usually too narrow, so it needn't be nearer the real one than the gap without.", "r²SCAN+rVV10 can choose the wrong magnetic order, or give one to a crystal that really has none."], "caution": "The crystal's structure or ground state is in some doubt; see the notes after the results.", "values": {"sites": {"Rb1": {"Vzz_1e21_V_per_m2": -4.18, "asymmetry": 0.05, "isotope": "87Rb", "quadrupole_coupling_size_MHz": 13.5, "highest_NQR_line_MHz": 6.75}, "Rb2": {"Vzz_1e21_V_per_m2": -3.53, "asymmetry": 0.14, "isotope": "87Rb", "quadrupole_coupling_size_MHz": 11.4, "highest_NQR_line_MHz": 5.71}, "Na": {"Vzz_1e21_V_per_m2": 0.179, "asymmetry": 0.47, "Vzz_axis": "at 69° to its shortest bond (to Te)", "isotope": "23Na", "quadrupole_coupling_size_MHz": 0.451, "highest_NQR_line_MHz": 0.234}, "Np": {"Vzz_1e21_V_per_m2": null}, "Te1": {"Vzz_1e21_V_per_m2": -4.55, "asymmetry": 0.79}, "Te2": {"Vzz_1e21_V_per_m2": -4.19, "asymmetry": 0.69}}}, "structure": {"cell": {"a": 7.925, "b": 13.712, "c": 8.767, "beta": 107.39}, "sites": [["Rb", "2a", 0, 0, 0], ["Rb", "4g", 0, 0.3427, 0], ["Na", "2d", 0, 0.5, 0.5], ["Np", "4h", 0, 0.1677, 0.5], ["Te", "4i", 0.2142, 0, 0.698], ["Te", "8j", 0.2449, 0.3231, 0.7037]], "relaxed_in": "r²SCAN+rVV10", "starting_structure": "a calculated one from the Alexandria database"}, "ground_state": {"method": "r²SCAN+rVV10", "program": "dft", "energy_above_hull_meV_per_atom": 27, "magnetic_order": "antiferromagnetic"}, "notes_on_the_results": {"notes": ["In 10²¹ V/m², Vzz comes out as +3.17 (asymmetry 0.48) at Np. That isn't given as a value, since the f shell may be partly filled, and this calculation can't be relied on for which of its orbitals are filled.", "The gradients are those of the magnetic state, whose order, uneven filling of the orbitals or slight distortion can give a site a gradient or an asymmetry that the structure's symmetry forbids. Where it makes a site's atoms differ, the largest is given. Vzz runs from −4.19 to −4.02 at Te2. An NQR line leaves out the hyperfine field of that order, which would split it.", "The remaining notes are on the crystal's structure and ground state.", "The ground state's band edges weren't searched for again with spin–orbit coupling, so its gap with that may be too wide."]}, "run_times": {"this_property": ["r²SCAN+rVV10 single point with electric field gradients (24 atoms, 48 k-points, spin-polarised): 9.9 min on 32 vCPUs (AMD EPYC)."]}}